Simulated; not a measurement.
{"subject": "AlSb with C on 6.25% of the Al sites (1.1×10²¹ cm⁻³)", "series": ["Dopants on 6.25% of the Al sites of AlSb (1.1×10²¹ cm⁻³)", "C on Al in AlSb"], "host": {"name": "AlSb", "space_group": "F-43m", "conventional_vectors_ang": {"a": [6.158, 0.0, 0.0], "b": [0.0, 0.0, 6.158], "c": [0.0, -6.158, 0.0]}, "about": "Its lattice was relaxed beforehand in our DFT code, with r²SCAN+rVV10.", "conduction_edge_at": "0.88 of the way from Γ to X", "valence_edge_at": "Γ"}, "cell": {"about": "One neutral dopant in a periodic cell with the undoped lattice, so the dopants form an ordered array, all of them substitutional, with no pairs, clusters or compensating defects. It doesn't show whether so much can be dissolved, or how much of it would be active in a real sample. In particular, one neutral dopant can't form a negative DX centre by taking another's electron.", "formula": "Al15Sb16C", "nearest_dopants_apart_ang": 10.7, "vectors_ang": [[-6.158, 6.158, 6.158], [6.158, -6.158, 6.158], [6.158, 6.158, -6.158]]}, "structure": {"method": "r²SCAN in VASP 6.6.1 (our patched build), on a k-mesh of 3×3×3, through Γ, with our own optimiser. PBEsol first relaxed 6 starts with no symmetry in a cell of 64 atoms: the dopant on its site, with its neighbours moved out or in, with a bond broken in either of two ways, and shaken. r²SCAN then relaxed the lowest few there, each with the symmetry that it nearly had, and the best once more with no symmetry and a bond stretched. The lowest, and up to three others that might be lower at this concentration, were then relaxed in this cell. A form with less symmetry is taken only if it's lower by about 0.03 eV. In r²SCAN, a dopant whose valence differs from the replaced atom's began with a moment, and unless one is given lost it, or was lower without it. A hybrid's own relaxation, which wasn't run, might trap a carrier that this leaves free.", "site": "Al site, beside 4 Sb", "point_group": "-43m", "keeps_the_site's_symmetry": true, "dopant's_move_ang": 0.0, "bonds_ang": ["Sb 2.354", "Sb 2.354", "Sb 2.354", "Sb 2.354"], "the_replaced_atom's_bonds_ang": ["Sb 2.667", "Sb 2.667", "Sb 2.667", "Sb 2.667"], "atoms_near_the_dopant_ang": ["C 0.000 0.000 0.000", "Sb 1.359 -1.359 -1.359", "Sb -1.359 -1.359 1.359", "Sb -1.359 1.359 -1.359", "Sb 1.359 1.359 1.359"]}, "lattice_strain": {"method": "r²SCAN in VASP 6.6.1 (our patched build): the doped cell's stress, less the undoped cell's and corrected for the plane waves' cutoff and the forces left on its atoms, over the host's stiffness. This is the strain that would free the cell, to first order, averaged over the dopant's orientations. It includes the free carriers' own effect. The bands below are at the undoped lattice, and the gap's further change is the undoped host's under this strain, in r²SCAN.", "known_error": "Against measured lattices, for 17 dopants in Si, Ge, diamond, GaAs, GaSb and two oxides, the median error in the strain over the dopants' density was 0.25 Å³, or 9%, with every sign right, which passed our check. In those oxides, Nb's in SrTiO₃ was 1% too large, and Sn's in In₂O₃ 37% too small. It has no layered host.", "mean_linear_strain_percent": -0.923, "linear_strain_over_the_dopants'_density_ang3": -8.62, "gap's_further_change_eV": -0.038}, "bands": {"method": "Each method is a self-consistent run in VASP 6.6.1 (our patched build) on the structure above, with a Gaussian smearing of 0.08 eV and no spin–orbit coupling. Our own script unfolds its orbitals by projecting them on the host's Bloch states. A doped cell's band edge is where most of the weight of the host's edge state has gone, so the dopant's own states may lie in the gap beyond it. Where the dopant splits degenerate states, an edge or valley is the mean of those that fold onto one k-point of the cell. Changes are from the same cell with no dopant, and an edge's own shift is against the mean potential at the cores of the host's atoms beyond the dopant's neighbours. A share on an atom is that of the weight within all the atoms' spheres. Carriers count as free where over half of their orbital (or 35%, if that gives a whole number of them) lies on the host's few states nearest the edge, or nearly all on its nearest dozen, and the edge itself holds some. Two filled orbitals that share one such state evenly count as one. The plane waves reach 430 eV, with the PAW files Al_GW, C_GW and Sb_GW. Levels are from the doped cell's valence edge, and their ranges are over the k-points that were run. The dopant's own are the states with over a quarter of their weight on it, within the energies that were looked at.", "known_error": "Which of a dopant's carriers are bound, and its own levels, weren't checked against measurements, and one dopant in a cell can't be a mixture of charge states. Mo on 6.25% of In₂O₃'s In sites has no free electrons here in HSE06, though measured Mo-doped films have 2 to 5×10²⁰ cm⁻³. In our tests on F in ZnO and Al in Si, a cutoff of 620 eV with finer grids moved the meta-GGAs' change of gap, Fermi level and mass by at most 1%. For Al in 54 atoms of Si, a finer k-mesh moved HSE06's by 3%, 1% and under 1%. The array's shape matters. For 147 dopants in two shapes of cell, scaled to one concentration, r²SCAN's change of gap differed by a median of 0.012 eV (28% of it), and for one in ten by over 0.04 eV, or more than its own size.", "HSE06, a screened hybrid": {"k_mesh": "2×2×2, shifted off Γ", "spin": "It was started with a moment, and the array's moments are all parallel. An edge's level is the two spins' mean.", "outcome": "It gives no free carriers to the host's bands. The Fermi level lies in a partly filled band of the dopant's own making.", "moment_bohr_magnetons": {"in_the_dopant's_sphere": 0.05, "in_its_neighbours'": 0.16}, "undoped_gap_eV": 1.738, "gap_change_eV": -0.006, "conduction_edge": {"shift_eV": 0.015, "weight_kept_percent": 85, "on_the_dopant_percent": 4.4, "minority_spin_over_majority_eV": 0.029}, "valence_edge": {"shift_eV": 0.022, "weight_kept_percent": 94, "on_the_dopant_percent": 1.2, "minority_spin_over_majority_eV": 0.014}, "next_valleys": [{"band": "conduction", "at": "L", "from_the_edge_when_undoped_eV": 0.191, "change_eV": null}, {"band": "conduction", "at": "Γ", "from_the_edge_when_undoped_eV": 0.524, "change_eV": null}], "impurity_bands_in_the_gap": [{"spin": "majority", "range_at_its_few_k_points_eV": [0.38, 0.93], "on_the_dopant_percent": 16, "on_its_neighbours_percent": 49, "can_hold_electrons": 1}, {"spin": "minority", "range_at_its_few_k_points_eV": [0.61, 1.18], "on_the_dopant_percent": 16, "on_its_neighbours_percent": 48, "can_hold_electrons": 1}], "energies_looked_at_eV": [-1.1, 3.3], "notes": ["Its k-mesh is too coarse to give a wide band's mean level or filling, and may part one such band into several entries."]}, "r²SCAN, a meta-GGA": {"k_mesh": "6×6×6, shifted off Γ", "spin": "It was started with a moment, and the array's moments are all parallel. An edge's level is the two spins' mean.", "outcome": "It gives no free carriers to the host's bands. The Fermi level lies in a partly filled band of the dopant's own making.", "moment_bohr_magnetons": {"cell": 0.43, "in_the_dopant's_sphere": 0.05, "in_its_neighbours'": 0.13}, "undoped_gap_eV": 1.469, "gap_change_eV": -0.015, "conduction_edge": {"shift_eV": 0.003, "weight_kept_percent": 82, "on_the_dopant_percent": 5.5, "minority_spin_over_majority_eV": 0.024}, "valence_edge": {"shift_eV": 0.018, "weight_kept_percent": 94, "on_the_dopant_percent": 1.2, "minority_spin_over_majority_eV": 0.013}, "next_valleys": [{"band": "conduction", "at": "L", "from_the_edge_when_undoped_eV": 0.229, "change_eV": null}, {"band": "conduction", "at": "Γ", "from_the_edge_when_undoped_eV": 0.626, "change_eV": 0.218}], "impurity_bands_in_the_gap": [{"spin": "majority", "mean_eV": 0.65, "range_eV": [0.23, 0.77], "filled_percent": 72, "on_the_dopant_percent": 16, "on_its_neighbours_percent": 49, "can_hold_electrons": 1}, {"spin": "minority", "mean_eV": 0.77, "range_eV": [0.34, 0.89], "filled_percent": 28, "on_the_dopant_percent": 16, "on_its_neighbours_percent": 48, "can_hold_electrons": 1}], "energies_looked_at_eV": [-1.1, 2.9]}, "TASK, a meta-GGA made for band gaps": {"k_mesh": "6×6×6, shifted off Γ", "spin": "It was started with a moment, and the array's moments are all parallel. An edge's level is the two spins' mean.", "outcome": "It gives no free carriers.", "moment_bohr_magnetons": {"cell": 0.84, "in_the_dopant's_sphere": 0.11, "in_its_neighbours'": 0.27}, "undoped_gap_eV": 2.083, "gap_change_eV": -0.082, "conduction_edge": {"shift_eV": -0.045, "weight_kept_percent": 74, "on_the_dopant_percent": 8.5, "split_in_the_majority_spin_between": [{"shift_eV": -0.091, "weight_percent": 73}, {"shift_eV": 0.339, "weight_percent": 14}], "minority_spin_over_majority_eV": 0.092}, "valence_edge": {"shift_eV": 0.037, "weight_kept_percent": 95, "on_the_dopant_percent": 1.2, "minority_spin_over_majority_eV": 0.032}, "gap_between_the_cell's_filled_and_empty_bands_at_the_k_points_run_eV": -0.172, "next_valleys": [{"band": "conduction", "at": "L", "from_the_edge_when_undoped_eV": 0.373, "change_eV": 0.041}, {"band": "conduction", "at": "Γ", "from_the_edge_when_undoped_eV": 0.956, "change_eV": 0.144}], "impurity_bands_in_the_gap": [{"spin": "majority", "mean_eV": 0.83, "range_eV": [0.47, 0.93], "filled_percent": 92, "on_the_dopant_percent": 17, "on_its_neighbours_percent": 52, "can_hold_electrons": 1}, {"spin": "minority", "mean_eV": 1.11, "range_eV": [0.76, 1.22], "filled_percent": 8, "on_the_dopant_percent": 17, "on_its_neighbours_percent": 52, "can_hold_electrons": 1}], "energies_looked_at_eV": [-1.1, 3.6], "notes": ["The cell's own gap is negative, as its filled and empty bands overlap."]}, "LAK, a meta-GGA made for gaps and bonding": {"k_mesh": "6×6×6, shifted off Γ", "spin": "It was started with a moment, and the array's moments are all parallel. An edge's level is the two spins' mean.", "outcome": "It gives no free carriers.", "moment_bohr_magnetons": {"cell": 0.88, "in_the_dopant's_sphere": 0.08, "in_its_neighbours'": 0.31}, "undoped_gap_eV": 1.645, "gap_change_eV": -0.004, "conduction_edge": {"shift_eV": 0.01, "weight_kept_percent": 83, "on_the_dopant_percent": 5.5, "minority_spin_over_majority_eV": 0.054}, "valence_edge": {"shift_eV": 0.015, "weight_kept_percent": 94, "on_the_dopant_percent": 1.2, "minority_spin_over_majority_eV": 0.031}, "gap_between_the_cell's_filled_and_empty_bands_at_the_k_points_run_eV": -0.179, "next_valleys": [{"band": "conduction", "at": "L", "from_the_edge_when_undoped_eV": 0.216, "change_eV": null}, {"band": "conduction", "at": "Γ", "from_the_edge_when_undoped_eV": 0.705, "change_eV": 0.19}], "impurity_bands_in_the_gap": [{"spin": "majority", "mean_eV": 0.67, "range_eV": [0.28, 0.77], "filled_percent": 94, "on_the_dopant_percent": 16, "on_its_neighbours_percent": 51, "can_hold_electrons": 1}, {"spin": "minority", "mean_eV": 1.0, "range_eV": [0.59, 1.12], "filled_percent": 6, "on_the_dopant_percent": 16, "on_its_neighbours_percent": 49, "can_hold_electrons": 1}], "energies_looked_at_eV": [-1.1, 3.1], "notes": ["The cell's own gap is negative, as its filled and empty bands overlap."]}}, "run_times": ["PBEsol relaxation of a doped cell in VASP, 6 runs (64 atoms): 350 to 645 s each on 8 vCPUs (AMD EPYC, Intel Xeon).", "r²SCAN relaxation of a doped cell in VASP, 2 runs (64 atoms): 655 to 2,592 s each on 32 vCPUs (AMD EPYC, Intel Xeon).", "r²SCAN relaxation of a doped cell in VASP, 2 runs (32 atoms): 102 to 380 s each on 16 vCPUs (AMD EPYC).", "r²SCAN bands of the doped cell in VASP, 2 runs (32 atoms): 513 to 607 s each on 32 vCPUs (AMD EPYC, Intel Xeon).", "r²SCAN stress of the doped cell in VASP (32 atoms): 1,061 s on 16 vCPUs (AMD EPYC).", "r²SCAN stress of the undoped cell in VASP (32 atoms): 386 s on 16 vCPUs (AMD EPYC).", "r²SCAN bands of the undoped cell in VASP (32 atoms): 435 s on 32 vCPUs (Intel Xeon).", "TASK bands of the doped cell in VASP (32 atoms): 560 s on 32 vCPUs (Intel Xeon).", "TASK bands of the undoped cell in VASP (32 atoms): 309 s on 32 vCPUs (Intel Xeon).", "LAK bands of the doped cell in VASP (32 atoms): 581 s on 32 vCPUs (AMD EPYC).", "LAK bands of the undoped cell in VASP (32 atoms): 281 s on 32 vCPUs (Intel Xeon).", "HSE06 bands of the doped cell in VASP (32 atoms): 2,375 s on 32 vCPUs (Intel Xeon).", "HSE06 bands of the undoped cell in VASP (32 atoms): 827 s on 32 vCPUs (Intel Xeon)."]}